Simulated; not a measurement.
{"formula": "Fe4RhIr3", "space_group": "Pmmm", "property": "Bader charges", "method": {"name": "r²SCAN, with Bader's analysis of the density", "program": "our DFT code", "known_error": "In our tests on over 100 crystals, our DFT code's and VASP's mean charges of an element differed by 0.01 e in the median, and by about 0.3 e at most, in perchlorates, where our DFT code's match a calculation with all the electrons."}, "notes": ["Sites are numbered by element in the order of the structure's list, and are given only where an element's atoms differ by 0.05 e or more.", "A Bader charge is not an oxidation state: in a salt it's usually smaller, and in an alloy it also counts how the atoms share the space.", "Our own script averages the atoms' charges, and gives any maximum of the density on a bond between two like atoms of a non-metal or metalloid to those atoms.", "Electrons between the atoms, as in an electride, count as an atom's unless the density has a maximum there.", "The values leave out spin–orbit coupling.", "The remaining notes are on the crystal's structure and ground state.", "r²SCAN puts the magnetic metals Cr, Fe and Co too low in energy beside many of their compounds, so one that has been made can seem unstable, most of all where that element is among its competing phases.", "r²SCAN can give a metal moments that are too large, or that the real one lacks, and can choose the wrong order."], "caution": "The crystal's structure or ground state is in some doubt; see the notes after the results.", "values": {"mean_charges_e": {"Fe": 0.81, "Rh": -0.59, "Ir": -0.88}, "charges_of_unlike_sites_e": {"Fe1": 0.79, "Fe2": 0.84, "Fe3": 0.81, "Ir1": -0.84, "Ir2": -0.9}, "mean_basin_volumes_Å3": {"Fe": 9.4, "Rh": 15.9, "Ir": 17.8}}, "structure": {"cell": {"a": 2.994, "b": 4.221, "c": 8.439}, "sites": [["Fe", "1a", 0, 0, 0], ["Fe", "1c", 0, 0, 0.5], ["Fe", "2r", 0, 0.5, 0.2494], ["Rh", "1f", 0.5, 0.5, 0], ["Ir", "1h", 0.5, 0.5, 0.5], ["Ir", "2s", 0.5, 0, 0.2492]], "relaxed_in": "r²SCAN", "starting_structure": "a calculated one from the Alexandria database"}, "ground_state": {"method": "r²SCAN", "program": "our DFT code", "energy_above_hull_meV_per_atom": 3, "magnetic_order": "antiferromagnetic"}, "notes_on_the_results": {"notes": ["The remaining notes are on the crystal's structure and ground state.", "The crystal's relaxation moved far from the starting structure."]}, "run_times": {"this_property": ["Our DFT code, r²SCAN single point with Bader charges (16 atoms, 420 k-points, spin-polarised): 35 s on 16 vCPUs (AMD EPYC)."]}}